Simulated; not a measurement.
{"formula": "PtHg", "space_group": "P4/mmm", "property": "the elastic constants, and the bulk, shear and Young's moduli, in a hybrid", "method": {"name": "small strains in a hybrid, starting from the crystal as relaxed in r²SCANh", "program": "dft", "run_in": "r²SCANh", "as_run": ["The DFT code strained the relaxed crystal in r²SCANh. Its stresses are corrected for a coarse k-mesh by runs of r²SCAN. r²SCAN has next to no gap there, so that correction is rough. With unscreened exchange a metal's shear constants may be further off."], "in_general": "The crystal is strained slightly along each independent direction, in the hybrid that relaxed it and its own magnetic order. Each cell's atoms are relaxed on a coarse k-mesh, and r²SCAN's change of stress on a fine one corrects for that, except in a magnetic or correlated insulator, or where a strain nearly closes r²SCAN's gap. The moduli are Hill's means at 0 K. The DFT code relaxes the crystal and each strained cell's atoms, and gives the stresses. Our own scripts combine them and fit the constants.", "caveats": ["Those differ slightly, which adds to the error of any difference between the runs, and can by itself fail a check."]}, "caution": "Some of these results are doubtful; see the notes after them.", "structure": {"cell": {"a": 2.995, "c": 3.898}, "sites": [["Pt", "1a", 0, 0, 0], ["Hg", "1d", 0.5, 0.5, 0.5]], "relaxed_in": "r²SCANh", "starting_structure": "a measured one from the Crystallography Open Database"}, "values": {"bulk_modulus_in_GPa": 167, "shear_modulus_in_GPa": 39, "Young's_modulus_in_GPa": 108}, "notes_on_the_results": {"notes": ["The DFT code strained the relaxed crystal in r²SCANh. Its stresses are corrected for a coarse k-mesh by runs of r²SCAN. r²SCAN has next to no gap there, so that correction is rough. With unscreened exchange a metal's shear constants may be further off.", "Elastic constants in GPa (atoms relaxed under strains of about 2%, x along a and y in the plane of a and b): C₁₁ = 240, C₁₂ = 117, C₁₃ = 143, C₃₃ = 216, C₄₄ = 40.3, C₆₆ = 24.3.", "A polycrystal, by Hill's mean: bulk modulus 167 GPa, shear modulus 38.8 GPa, Young's modulus 108 GPa, Poisson's ratio 0.39.", "With 1,944 k-points on the coarse mesh in place of 1,372, the bulk and shear moduli are 167 and 38.4 GPa, and single strains' stiffnesses move by up to 6%.", "Held at the hybrid's lattice and not its own, and with its atoms relaxed, r²SCAN gives a bulk modulus of 170 GPa and a shear modulus of 37.9 GPa."], "on_the_method": {"caveats": ["With 1,944 k-points on the coarse mesh in place of 1,372, the bulk and shear moduli are 167 and 38.4 GPa, and single strains' stiffnesses move by up to 6%."]}}, "run_times": {"this_calculation": ["r²SCAN relaxation in a fixed cell for the elastic constants, 5 runs (2 atoms, 15,309 k-points, 1 step): 10 to 30 s each on 16 vCPUs, summing to 94 s.", "r²SCANh relaxation in a fixed cell for the elastic constants, 4 runs (2 atoms, 1,372 k-points, 1 step): 93 s to 2.6 min each on 16 vCPUs, summing to 8.8 min.", "r²SCAN single point for the elastic constants, 8 runs (2 atoms): from 5 s (1,372 k-points) to 8 s (1,944 k-points) on 4 vCPUs, summing to 52 s.", "r²SCAN single point for the elastic constants, 2 runs (2 atoms, 15,309 k-points): 12 s each on 16 vCPUs (AMD EPYC).", "r²SCAN single point for the elastic constants, 2 runs (2 atoms, 15,309 k-points): 21 to 27 s each on 4 vCPUs.", "r²SCANh single point for the elastic constants, 4 runs (2 atoms, 1,944 k-points): 75 s to 4.1 min each on 16 vCPUs (AMD EPYC), summing to 9.4 min.", "Together these used 5.5 vCPU-hours."]}}